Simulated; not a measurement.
{"formula": "CoS2O6F2", "space_group": "P-3", "property": "electric field gradients and quadrupole couplings", "method": {"name": "r²SCAN+U+rVV10 (U = 2.3 eV on Co)", "program": "dft", "known_error": "In our tests on 74 crystals, none a known magnet or with a U, 83 quadrupole couplings lay typically 10% from the measured ones, but small ones can be far off, and in four salts with nearly degenerate d orbitals Fe's Mössbauer splittings were mostly 1.6 to 3 times too large."}, "notes": ["The gradients are for atoms at rest. Vzz is the tensor's principal value of largest size. A coupling is the size of eQVzz/h, for the isotope's tabulated quadrupole moment Q (Stone, IAEA, INDC(NDS)-0833, 2021).", "The gradients are those of the magnetic state, whose order, uneven filling of the orbitals or slight distortion can give a site a gradient or an asymmetry that the structure's symmetry forbids. Where it makes a site's atoms differ, the largest is given. An NQR line leaves out the hyperfine field of that order, which would split it.", "The remaining notes are on the crystal's structure and ground state.", "In our tests on oxides, the gap in r²SCAN with a U missed measured ones by 0.5 eV on average, and was about as often too wide as too narrow.", "r²SCAN+U+rVV10 can choose the wrong magnetic order, or give one to a crystal that really has none."], "caution": "The crystal's structure or ground state is in some doubt; see the notes after the results.", "values": {"sites": {"Co": {"Vzz_1e21_V_per_m2": 9.55, "asymmetry": 0.0, "Vzz_axis": "along c", "isotope": "59Co", "quadrupole_coupling_size_MHz": 97.0, "highest_NQR_line_MHz": 20.8}, "S": {"Vzz_1e21_V_per_m2": 7.99, "asymmetry": 0.0, "isotope": "33S", "quadrupole_coupling_size_MHz": 13.4, "highest_NQR_line_MHz": 6.7}, "O": {"Vzz_1e21_V_per_m2": 13.7, "asymmetry": 0.17, "isotope": "17O", "quadrupole_coupling_size_MHz": 8.49, "highest_NQR_line_MHz": 2.53}, "F": {"Vzz_1e21_V_per_m2": 24.6, "asymmetry": 0.0}}}, "structure": {"cell": {"a": 4.958, "c": 6.661}, "sites": [["Co", "1a", 0, 0, 0], ["S", "2d", "1/3", "2/3", 0.2318], ["O", "6g", 0.0652, 0.3692, 0.1812], ["F", "2d", "1/3", "2/3", 0.4655]], "relaxed_in": "r²SCAN+U+rVV10 (U = 2.3 eV on Co)", "starting_structure": "a guess, made by putting other elements into another crystal's structure, and relaxing or resizing it with learned potentials"}, "ground_state": {"method": "r²SCAN+U+rVV10", "program": "dft", "energy_above_hull_meV_per_atom": 0, "magnetic_order": "ferromagnetic", "kind_of_order_is_decided_in_this_method": false}, "notes_on_the_results": {"notes": ["By Löwdin's projections, Co's d orbitals hold 7.18 electrons, and dxy + dx²−y² − (dxz + dyz)/2 − dz² is +0.37, with z along the axis of Vzz. These counts move charge from anions to cations, so they compare only between sites with like neighbours, and to about 0.03 electron. A positive imbalance makes Vzz more positive, but uneven p orbitals, which aren't counted, often outweigh it.", "The remaining notes are on the crystal's structure and ground state.", "The magnetic order is undecided, since the lowest states are too close to rank with confidence.", "The electrons with a U may settle in several states, and this is the lowest that a search found in this cell."]}, "run_times": {"this_property": ["r²SCAN+U+rVV10 single point with electric field gradients (11 atoms, 288 k-points, spin-polarised): 22 s on 16 vCPUs (AMD EPYC).", "r²SCAN+U+rVV10 single point (11 atoms, 288 k-points, spin-polarised): 17 s on 16 vCPUs (AMD EPYC).", "Together these used 10 vCPU-minutes."]}}